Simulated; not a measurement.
{"formula": "CrMoF6", "space_group": "R-3", "property": "Bader charges", "method": {"name": "r²SCAN+U (U = 1 eV on Cr and 2.7 eV on Mo), with Bader's analysis of the density", "program": "our DFT code", "known_error": "In our tests on over 100 crystals, our DFT code's and VASP's mean charges of an element differed by 0.01 e in the median, and by about 0.3 e at most, in perchlorates, where our DFT code's match a calculation with all the electrons."}, "notes": ["A Bader charge is not an oxidation state: in a salt it's usually smaller, and in an alloy it also counts how the atoms share the space.", "Our own script averages the atoms' charges, and gives any maximum of the density on a bond between two like atoms of a non-metal or metalloid to those atoms.", "The remaining notes are on the crystal's structure and ground state.", "The gap in r²SCAN+U may be too narrow, but a U on Mo or W can also open a gap in a crystal that is really a metal.", "r²SCAN+U can choose the wrong magnetic order, or give one to a crystal that really has none."], "structure": {"cell": {"a": 5.067, "c": 13.883}, "sites": [["Cr", "3a", 0, 0, 0], ["Mo", "3b", 0, 0, 0.5], ["F", "18f", 0.0156, 0.3725, 0.7467]], "relaxed_in": "r²SCAN+U (U = 1 eV on Cr and 2.7 eV on Mo)", "starting_structure": "a calculated one from the Materials Project"}, "values": {"mean_charges_e": {"Cr": 2.09, "Mo": 2.24, "F": -0.72}, "mean_basin_volumes_Å3": {"Cr": 7.4, "Mo": 12.7, "F": 13.8}}, "ground_state": {"method": "r²SCAN+U", "program": "our DFT code", "energy_above_hull_meV_per_atom": 0, "magnetic_order": "ferrimagnetic"}, "notes_on_the_results": {"notes": ["The remaining notes are on the crystal's structure and ground state.", "The crystal's relaxation began in space group P-1 with 8 atoms in the primitive cell, and ended within 0.03 Å of the higher symmetry of space group R-3."]}, "run_times": {"this_property": ["Our DFT code, r²SCAN+U single point with Bader charges (8 atoms, 448 k-points, spin-polarised): 23 s on 16 vCPUs (AMD EPYC)."]}}